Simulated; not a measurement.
{"formula": "SnSO4", "space_group": "Pnma", "property": "infrared spectrum", "method": {"name": "r²SCAN+rVV10, from the harmonic vibrations at Γ and the Born charges, with the response to a field in r²SCAN", "program": "dft", "known_error": "In our tests of r²SCAN on 200 measured infrared and Raman lines of 41 crystals, half of the frequencies were within 1.6% and nine in ten within 7%, soft ones worst, but no intensity was compared with a measurement."}, "notes": ["By symmetry, the optical modes are 11Ag + 7B1g + 11B2g + 7B3g, seen in Raman spectra alone; 10B1u + 6B2u + 10B3u, seen in infrared spectra alone; and 7Au, seen in neither.", "Only a few kinds of bond are examined in naming a mode's motion, so it may also stretch others.", "The lines are at their harmonic, transverse frequencies. Stability away from Γ wasn't calculated. Intensities are areas, averaged over directions and for a mole of the formula as it's written. A relative one has the largest as 100, and is null where symmetry forbids the line. Brackets give the direction of the field that is absorbed. Only the main shares of the kinetic energy are given.", "The values leave out spin–orbit coupling.", "The remaining notes are on the crystal's structure and ground state.", "The gap in r²SCAN+rVV10 is typically 20 to 30% too narrow, by our tests."], "structure": {"cell": {"a": 8.75, "b": 5.339, "c": 7.093}, "sites": [["Sn", "4c", 0.2153, 0.25, 0.2167], ["S", "4c", 0.0775, 0.25, 0.6767], ["O", "4c", 0.2014, 0.25, 0.5317], ["O", "4c", 0.4244, 0.25, 0.9036], ["O", "8d", 0.1002, 0.0229, 0.7963]], "relaxed_in": "r²SCAN+rVV10", "starting_structure": "a calculated one from the Materials Project"}, "values": {"infrared_active_lines": 26, "strongest_line_cm-1": 1025, "its_intensity_km_per_mol": 1458, "total_intensity_km_per_mol": 4828, "highest_polar_longitudinal_frequency_cm-1": 1245, "lines": [{"frequency_cm-1": 36, "symmetry": "Ag", "relative_intensity": null, "raman_active": true, "kinetic_energy": "Sn 80%"}, {"frequency_cm-1": 42, "symmetry": "B3g", "relative_intensity": null, "raman_active": true, "kinetic_energy": "Sn 83%"}, {"frequency_cm-1": 50, "symmetry": "Au", "relative_intensity": null, "raman_active": false, "kinetic_energy": "Sn 75%, O 18%"}, {"frequency_cm-1": 58, "symmetry": "B1g", "relative_intensity": null, "raman_active": true, "kinetic_energy": "Sn 77%, O 18%"}, {"frequency_cm-1": 60, "symmetry": "Ag", "relative_intensity": null, "raman_active": true, "kinetic_energy": "Sn 82%"}, {"frequency_cm-1": 75, "symmetry": "B3u (∥ a)", "relative_intensity": 2, "raman_active": false, "kinetic_energy": "Sn 76%, O 21%"}, {"frequency_cm-1": 78, "symmetry": "B2u (∥ b)", "relative_intensity": 7, "raman_active": false, "kinetic_energy": "O 69%, Sn 24%"}, {"frequency_cm-1": 79, "symmetry": "B1u (∥ c)", "relative_intensity": 6, "raman_active": false, "kinetic_energy": "O 60%, Sn 29%"}, {"frequency_cm-1": 89, "symmetry": "B2g", "relative_intensity": null, "raman_active": true, "kinetic_energy": "Sn 57%, O 30%"}, {"frequency_cm-1": 103, "symmetry": "B1u (∥ c)", "relative_intensity": 0, "raman_active": false, "kinetic_energy": "Sn 84%"}, {"frequency_cm-1": 104, "symmetry": "B2g", "relative_intensity": null, "raman_active": true, "kinetic_energy": "Sn 78%, O 17%"}, {"frequency_cm-1": 107, "symmetry": "Ag", "relative_intensity": null, "raman_active": true, "kinetic_energy": "O 79%, S 20%", "motion": "shifts SO₄ groups"}, {"frequency_cm-1": 109, "symmetry": "B3g", "relative_intensity": null, "raman_active": true, "kinetic_energy": "O 98%", "motion": "turns SO₄ groups"}, {"frequency_cm-1": 112, "symmetry": "Au", "relative_intensity": null, "raman_active": false, "kinetic_energy": "O 83%", "motion": "turns SO₄ groups"}, {"frequency_cm-1": 113, "symmetry": "B3u (∥ a)", "relative_intensity": 0, "raman_active": false, "kinetic_energy": "O 79%, S 19%", "motion": "shifts SO₄ groups"}, {"frequency_cm-1": 115, "symmetry": "B1g", "relative_intensity": null, "raman_active": true, "kinetic_energy": "O 88%", "motion": "turns SO₄ groups"}, {"frequency_cm-1": 135, "symmetry": "Au", "relative_intensity": null, "raman_active": false, "kinetic_energy": "O 82%"}, {"frequency_cm-1": 141, "symmetry": "B2g", "relative_intensity": null, "raman_active": true, "kinetic_energy": "O 75%, S 24%", "motion": "shifts SO₄ groups"}, {"frequency_cm-1": 155, "symmetry": "B3u (∥ a)", "relative_intensity": 7, "raman_active": false, "kinetic_energy": "Sn 52%, O 34%"}, {"frequency_cm-1": 156, "symmetry": "B3g", "relative_intensity": null, "raman_active": true, "kinetic_energy": "O 77%, S 19%", "motion": "shifts SO₄ groups"}, {"frequency_cm-1": 158, "symmetry": "B2u (∥ b)", "relative_intensity": 7, "raman_active": false, "kinetic_energy": "O 79%, Sn 16%", "motion": "turns SO₄ groups"}, {"frequency_cm-1": 159, "symmetry": "B1u (∥ c)", "relative_intensity": 5, "raman_active": false, "kinetic_energy": "O 62%, S 27%", "motion": "shifts SO₄ groups"}, {"frequency_cm-1": 163, "symmetry": "Ag", "relative_intensity": null, "raman_active": true, "kinetic_energy": "O 59%, S 27%", "motion": "shifts SO₄ groups"}, {"frequency_cm-1": 169, "symmetry": "B1g", "relative_intensity": null, "raman_active": true, "kinetic_energy": "O 74%, S 23%", "motion": "shifts SO₄ groups"}, {"frequency_cm-1": 169, "symmetry": "B2g", "relative_intensity": null, "raman_active": true, "kinetic_energy": "O 47%, Sn 39%"}, {"frequency_cm-1": 213, "symmetry": "B3g", "relative_intensity": null, "raman_active": true, "kinetic_energy": "O 83%", "motion": "turns SO₄ groups"}, {"frequency_cm-1": 218, "symmetry": "B3u (∥ a)", "relative_intensity": 8, "raman_active": false, "kinetic_energy": "O 72%, S 15%", "motion": "stretches Sn–O"}, {"frequency_cm-1": 220, "symmetry": "B1g", "relative_intensity": null, "raman_active": true, "kinetic_energy": "O 91%", "motion": "turns SO₄ groups"}, {"frequency_cm-1": 225, "symmetry": "B2u (∥ b)", "relative_intensity": 8, "raman_active": false, "kinetic_energy": "O 96%", "motion": "turns SO₄ groups"}, {"frequency_cm-1": 230, "symmetry": "Ag", "relative_intensity": null, "raman_active": true, "kinetic_energy": "O 66%, Sn 23%", "motion": "stretches Sn–O"}, {"frequency_cm-1": 235, "symmetry": "Au", "relative_intensity": null, "raman_active": false, "kinetic_energy": "O 90%", "motion": "turns SO₄ groups"}, {"frequency_cm-1": 270, "symmetry": "B2g", "relative_intensity": null, "raman_active": true, "kinetic_energy": "O 64%, Sn 22%"}, {"frequency_cm-1": 271, "symmetry": "B1u (∥ c)", "relative_intensity": 3, "raman_active": false, "kinetic_energy": "O 65%, Sn 19%, S 16%", "motion": "stretches Sn–O"}, {"frequency_cm-1": 421, "symmetry": "B1u (∥ c)", "relative_intensity": 1, "raman_active": false, "kinetic_energy": "O 100%", "motion": "bends SO₄ groups"}, {"frequency_cm-1": 422, "symmetry": "Ag", "relative_intensity": null, "raman_active": true, "kinetic_energy": "O 99%", "motion": "bends SO₄ groups"}, {"frequency_cm-1": 429, "symmetry": "B2g", "relative_intensity": null, "raman_active": true, "kinetic_energy": "O 96%", "motion": "bends SO₄ groups"}, {"frequency_cm-1": 445, "symmetry": "B3g", "relative_intensity": null, "raman_active": true, "kinetic_energy": "O 100%", "motion": "bends SO₄ groups"}, {"frequency_cm-1": 451, "symmetry": "Au", "relative_intensity": null, "raman_active": false, "kinetic_energy": "O 100%", "motion": "bends SO₄ groups"}, {"frequency_cm-1": 453, "symmetry": "B3u (∥ a)", "relative_intensity": 0, "raman_active": false, "kinetic_energy": "O 97%", "motion": "bends SO₄ groups"}, {"frequency_cm-1": 460, "symmetry": "B1g", "relative_intensity": null, "raman_active": true, "kinetic_energy": "O 99%", "motion": "bends SO₄ groups"}, {"frequency_cm-1": 466, "symmetry": "B2u (∥ b)", "relative_intensity": 5, "raman_active": false, "kinetic_energy": "O 100%", "motion": "bends SO₄ groups"}, {"frequency_cm-1": 574, "symmetry": "Au", "relative_intensity": null, "raman_active": false, "kinetic_energy": "O 72%, S 28%", "motion": "bends SO₄ groups"}, {"frequency_cm-1": 574, "symmetry": "B2u (∥ b)", "relative_intensity": 8, "raman_active": false, "kinetic_energy": "O 71%, S 28%", "motion": "bends SO₄ groups"}, {"frequency_cm-1": 575, "symmetry": "B3u (∥ a)", "relative_intensity": 1, "raman_active": false, "kinetic_energy": "O 76%, S 24%", "motion": "bends SO₄ groups"}, {"frequency_cm-1": 576, "symmetry": "B1u (∥ c)", "relative_intensity": 5, "raman_active": false, "kinetic_energy": "O 78%, S 22%", "motion": "bends SO₄ groups"}, {"frequency_cm-1": 583, "symmetry": "Ag", "relative_intensity": null, "raman_active": true, "kinetic_energy": "O 78%, S 21%", "motion": "bends SO₄ groups"}, {"frequency_cm-1": 587, "symmetry": "B2g", "relative_intensity": null, "raman_active": true, "kinetic_energy": "O 79%, S 21%", "motion": "bends SO₄ groups"}, {"frequency_cm-1": 587, "symmetry": "B1g", "relative_intensity": null, "raman_active": true, "kinetic_energy": "O 74%, S 25%", "motion": "bends SO₄ groups"}, {"frequency_cm-1": 588, "symmetry": "B3g", "relative_intensity": null, "raman_active": true, "kinetic_energy": "O 76%, S 24%", "motion": "bends SO₄ groups"}, {"frequency_cm-1": 632, "symmetry": "Ag", "relative_intensity": null, "raman_active": true, "kinetic_energy": "O 77%, S 23%", "motion": "bends SO₄ groups"}, {"frequency_cm-1": 643, "symmetry": "B3u (∥ a)", "relative_intensity": 9, "raman_active": false, "kinetic_energy": "O 77%, S 22%", "motion": "bends SO₄ groups"}, {"frequency_cm-1": 655, "symmetry": "B1u (∥ c)", "relative_intensity": 0, "raman_active": false, "kinetic_energy": "O 82%, S 17%", "motion": "bends SO₄ groups"}, {"frequency_cm-1": 661, "symmetry": "B2g", "relative_intensity": null, "raman_active": true, "kinetic_energy": "O 80%, S 18%", "motion": "bends SO₄ groups"}, {"frequency_cm-1": 973, "symmetry": "B3u (∥ a)", "relative_intensity": 7, "raman_active": false, "kinetic_energy": "O 98%", "motion": "stretches S–O symmetrically"}, {"frequency_cm-1": 979, "symmetry": "B2g", "relative_intensity": null, "raman_active": true, "kinetic_energy": "O 99%", "motion": "stretches S–O symmetrically"}, {"frequency_cm-1": 980, "symmetry": "B1u (∥ c)", "relative_intensity": 2, "raman_active": false, "kinetic_energy": "O 96%", "motion": "stretches S–O"}, {"frequency_cm-1": 984, "symmetry": "Ag", "relative_intensity": null, "raman_active": true, "kinetic_energy": "O 99%", "motion": "stretches S–O symmetrically"}, {"frequency_cm-1": 1015, "symmetry": "B1u (∥ c)", "relative_intensity": 73, "raman_active": false, "kinetic_energy": "O 59%, S 41%", "motion": "stretches S–O antisymmetrically"}, {"frequency_cm-1": 1019, "symmetry": "Ag", "relative_intensity": null, "raman_active": true, "kinetic_energy": "O 57%, S 43%", "motion": "stretches S–O antisymmetrically"}, {"frequency_cm-1": 1025, "symmetry": "B2u (∥ b)", "relative_intensity": 100, "raman_active": false, "kinetic_energy": "O 55%, S 45%", "motion": "stretches S–O antisymmetrically"}, {"frequency_cm-1": 1026, "symmetry": "B1g", "relative_intensity": null, "raman_active": true, "kinetic_energy": "O 55%, S 45%", "motion": "stretches S–O antisymmetrically"}, {"frequency_cm-1": 1030, "symmetry": "Au", "relative_intensity": null, "raman_active": false, "kinetic_energy": "O 55%, S 45%", "motion": "stretches S–O antisymmetrically"}, {"frequency_cm-1": 1044, "symmetry": "B3g", "relative_intensity": null, "raman_active": true, "kinetic_energy": "O 54%, S 46%", "motion": "stretches S–O antisymmetrically"}, {"frequency_cm-1": 1048, "symmetry": "B2g", "relative_intensity": null, "raman_active": true, "kinetic_energy": "O 57%, S 43%", "motion": "stretches S–O antisymmetrically"}, {"frequency_cm-1": 1059, "symmetry": "B3u (∥ a)", "relative_intensity": 5, "raman_active": false, "kinetic_energy": "O 59%, S 41%", "motion": "stretches S–O antisymmetrically"}, {"frequency_cm-1": 1171, "symmetry": "B3u (∥ a)", "relative_intensity": 59, "raman_active": false, "kinetic_energy": "O 58%, S 42%", "motion": "stretches S–O antisymmetrically"}, {"frequency_cm-1": 1172, "symmetry": "Ag", "relative_intensity": null, "raman_active": true, "kinetic_energy": "O 57%, S 43%", "motion": "stretches S–O antisymmetrically"}, {"frequency_cm-1": 1189, "symmetry": "B2g", "relative_intensity": null, "raman_active": true, "kinetic_energy": "O 55%, S 45%", "motion": "stretches S–O antisymmetrically"}, {"frequency_cm-1": 1240, "symmetry": "B1u (∥ c)", "relative_intensity": 1, "raman_active": false, "kinetic_energy": "O 55%, S 45%", "motion": "stretches S–O antisymmetrically"}]}, "ground_state": {"method": "r²SCAN+rVV10", "program": "dft", "energy_above_hull_meV_per_atom": 54, "magnetic_order": "none"}, "notes_on_the_results": {"notes": ["The Born charges, as means over directions and each element's atoms, are 3.25 for Sn, 4.05 for S and −1.83 for O. A line's dipole needn't follow from the mean Born charges, since their principal values run from −3.28 to −0.99 for O.", "The remaining notes are on the crystal's structure and ground state.", "The crystal's relaxation began in space group P2_1/c with 24 atoms in the primitive cell, and ended within 0.03 Å of the higher symmetry of space group Pnma."]}, "run_times": {"this_property": ["r²SCAN+rVV10 finite-difference Γ-point phonons with their ground state (24 atoms, 36 k-points): 4.1 min on 16 vCPUs (AMD EPYC).", "r²SCAN DFPT permittivity and Born charges with their ground state (24 atoms, 36 k-points, further k-points of its own for the field's response): 22 s on 16 vCPUs (AMD EPYC).", "Together these used 72 vCPU-minutes."]}}